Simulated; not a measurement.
{"formula": "Fe2Pt3Au", "space_group": "P4/mmm", "property": "relaxed structure and formation energy", "method": {"name": "r²SCAN", "program": "our DFT code", "known_error": "On magnetic metals in our tests, it missed measured formation enthalpies by 0.08 eV per atom and volumes by 2% on average. Its competing phases and elements may have used any of our builds. Put on one zero, their energies agreed within 0.13 meV per atom in nine of ten, but about one magnetic run in fifty ended in another state."}, "notes": ["A learned potential took the relaxation's first steps, and DFT finished it. No distortion of lower symmetry was looked for, except any that an order of spins or orbitals brings, so the crystal may be unstable against one.", "The values with spin–orbit coupling rest on a further run, with no atom moved and the spins started along c. All the others leave it out. In our tests on six compounds, our DFT code and VASP differed by 0.01 eV per atom on average in the coupling's effect on the formation energy.", "The hull is built from a list of measured and predicted phases of these elements, in the same method. Most of those were relaxed by a learned potential and then loosely by DFT, which in a few left the potential's cell as it was.", "In our tests the cohesive energies of 22 transition metals missed by 0.4 eV per atom on average, and a compound carries its elements' errors in proportion.", "The states at the Fermi level are averaged over about 0.1 eV.", "A label such as Pt1 counts that element's sites, in the structure's order.", "The formation energy is relative to ferromagnetic bcc Fe, fcc Pt and fcc Au.", "Our list of phases has no other structure of this formula, so none was compared.", "r²SCAN puts the magnetic metals Cr, Fe and Co too low in energy beside many of their compounds, so one that has been made can seem unstable, most of all where that element is among its competing phases. In our tests, the formation energies of CoSb, Co₂P, Zr₂Co, HfCo₂, FeGe, FeSi and Cr₃Si lay about 0.1 to 0.2 eV per atom above measured ones, but those of Pt's alloys with Cr or Fe (CrPt₃, FePt, FePt₃ and Fe₃Pt) lay about as far below.", "r²SCAN can give a metal moments that are too large, or that the real one lacks, and can choose the wrong order."], "caution": "Some of these results are doubtful; see the notes after them.", "structure": {"cell": {"a": 2.77, "c": 11.553}, "sites": [["Fe", "2g", 0, 0, 0.1595], ["Pt", "1c", 0.5, 0.5, 0], ["Pt", "2h", 0.5, 0.5, 0.3117], ["Au", "1b", 0, 0, 0.5]], "relaxed_in": "r²SCAN", "before_relaxation": {"source": "a calculated one from the Alexandria database", "space_group": "P4/mmm", "cell": {"a": 2.774, "c": 11.693}, "sites": [["Fe", "2g", 0, 0, 0.1587], ["Pt", "1c", 0.5, 0.5, 0], ["Pt", "2h", 0.5, 0.5, 0.3112], ["Au", "1b", 0, 0, 0.5]]}}, "values": {"formation_energy_eV_per_atom": -0.239, "energy_above_hull_meV_per_atom": 31, "cohesive_energy_eV_per_atom": 5.2, "band_gap_eV": 0.0, "states_at_fermi_level_per_eV_per_atom": 0.66, "unenhanced_sommerfeld_coefficient_mJ_per_K2_per_mol_of_atoms": 1.55, "density_g_per_cm3": 16.75, "volume_Å3_per_atom": 14.77, "magnetic_order": "ferromagnetic", "kind_of_order_is_decided_in_this_method": false, "net_moment_μB_per_formula_unit": 7.48, "formation_energy_with_spin_orbit_eV_per_atom": -0.223, "band_gap_with_spin_orbit_eV": 0.0, "states_at_fermi_level_with_spin_orbit_per_eV_per_atom": 0.67, "dimensions_of_bonding": 3, "is_polar": false, "nearest_neighbours_Å": {"Fe–Pt": 2.63, "Au–Au": 2.77}, "neighbours": {"Fe": "8 Pt (4 at 2.63 and 4 at 2.69 Å) and 4 Fe at 2.77 Å [cuboctahedron]", "Pt1": "8 Fe at 2.69 Å and 4 Pt at 2.77 Å [cuboctahedron]", "Pt2": "4 Fe at 2.63 Å, 4 Pt at 2.77 Å and 4 Au at 2.93 Å [cuboctahedron]", "Au": "4 Au at 2.77 Å and 8 Pt at 2.93 Å [cuboctahedron]"}, "shortest_distances_of_other_pairs_Å": {"Fe–Au": 3.93}, "lowest_mixture_of_other_formulas": [{"formula": "FePt", "space_group": "P4/mmm", "share_of_atoms": 0.5, "formation_energy_eV_per_atom": -0.341, "structure_is_from": "the Materials Project"}, {"formula": "FePt3", "space_group": "Pm-3m", "share_of_atoms": 0.333, "formation_energy_eV_per_atom": -0.297, "structure_is_from": "the Materials Project"}, {"formula": "Au", "share_of_atoms": 0.167}], "energy_above_that_mixture_meV_per_atom": 31}, "notes_on_the_results": {"notes": ["The magnetic order is undecided, since the lowest states are too close to rank with confidence."]}, "run_times": {"relaxation_and_ground_state": ["The learned potential PET-OMat, first guess at the structure, which DFT may not use (6 atoms): 7 s on 4 vCPUs (AMD EPYC).", "Our DFT code, r²SCAN single point, 15 runs: from 8 s (6 atoms, 484 k-points, light settings) to 42 s (6 atoms, 1,568 k-points, spin-polarised) on 4 vCPUs (AMD EPYC), summing to 5.2 min.", "Our DFT code, r²SCAN single point, 9 runs (spin-polarised): from 11 s (12 atoms, 256 k-points, light settings) to 41 s (24 atoms, 128 k-points, light settings) on 16 vCPUs (AMD EPYC), summing to 3.0 min.", "Our DFT code, r²SCAN relaxation, 2 runs (6 atoms, 400 k-points, spin-polarised, 5 steps): 21 to 35 s each on 4 vCPUs (AMD EPYC).", "Our DFT code, r²SCAN relaxation, 3 runs (12 atoms, 200 k-points, spin-polarised, 5 steps): 16 to 17 s each on 16 vCPUs (AMD EPYC), summing to 49 s.", "Our DFT code, r²SCAN single point with band energies (6 atoms, 1,568 k-points, bands at 241 k-points, spin-polarised): 20 s on 16 vCPUs (AMD EPYC).", "Our DFT code, r²SCAN single point with density of states (6 atoms, 363 k-points, 2,904-point k-mesh for the density of states, spin-polarised): 11 s on 16 vCPUs (AMD EPYC).", "Our DFT code, r²SCAN+SOC single point with density of states (6 atoms, 363 k-points, 2,904-point k-mesh for the density of states): 32 s on 16 vCPUs (AMD EPYC).", "Together these used 1.7 vCPU-hours."]}}